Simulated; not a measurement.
{"fragment": "CHCHCHCCH", "formula": "C5H4", "face": "HfN(100)", "about": "Part of a network of reactions for the thermal atomic layer deposition of HfN on itself. The slab was cut from the crystal at rev-vdW-DF2's lattice (a = 4.529 Å), and is 6.9 Å thick, with its lowest 50% of atoms held and Hf and N outermost. In rev-vdW-DF2 it had the lowest surface energy of 6 endings with the film's own formula, of 6 low-index faces that aren't polar, each in its smallest cell. In rev-vdW-DF2's tests of this slab with Cl, CO and an adatom, a finer k-mesh than the energies' moved an energy of adsorption by up to 0.02 eV (1.1%), a wider cell (where the site was the same) by 0.01 eV (0.6%), and more held layers by 0.07 eV (3.0%), where the percentages are of those energies' mean size. Its low work function can bring the program's warning of density in the vacuum, but 7.5 Å more vacuum moved the energies of NH₃, NH₂ and Br by at most 0.001 eV (0.1% of their binding). Vibrations are taken on a rigid slab, so by the reduced mass the stretch of a bond to one of its N, other than H's, can be a quarter or more too low.", "method": "Plane-wave PAW DFT. rev-vdW-DF2 made the structures and vibrations, from starts that learned potentials proposed, and r²SCAN+rVV10, optB88-vdW and RPBE are single points on those structures. optB88-vdW is close kin to rev-vdW-DF2, so their agreement shows little, and RPBE has no dispersion, so it binds large fragments too weakly. A star marks what is adsorbed. Each fragment is alone in its cell on a clean face, where a film that grows is crowded and rough. Energies are electronic, with no zero-point energy unless they say so. The slab is Hf40N40, with its lowest 40 atoms held, in a cell of 1.03 nm² by 25 Å, with a dipole correction. Its k-mesh is 2×2 shifted for structures and 3×3 for energies, which are extrapolated from a Gaussian smearing of 0.2 eV. Each energy had a search for lower electronic states. rev-vdW-DF2's also tested for a magnet, and the other methods have spin only where it found one. Free molecules and solids were relaxed in rev-vdW-DF2 too, in cells and meshes of their own, and each method has one cutoff for them and the slab. Atoms count as bonded within 1.22 times the sum of their covalent radii plus 0.1 Å, and hollows of different stacking aren't told apart. Wavenumbers are with the slab held still, so by the reduced mass the stretch of a bond to one of its atoms is too low, by up to about half where that atom is much the lighter.", "search": "The learned potential PET-MAD relaxed 112 starts, which were made by docking it at random sites. It then tried 96 changes to the lowest. Another learned potential relaxed 144 more starts. DFT relaxed 5 of the proposed structures.", "known_errors": ["Against 9 binding energies of H, O and small molecules on Ru, Rh and Ir, derived from measurements, the mean absolute error was 0.33 eV (29% of the mean size) in rev-vdW-DF2, 0.49 (43%) in r²SCAN+rVV10, 0.33 (29%) in optB88-vdW and 0.29 (25%) in RPBE. In rev-vdW-DF2, all of them were too strong. RPBE's error is mostly that of NH₃ and two alkanes, which it binds too weakly or not at all. In rev-vdW-DF2, 7 differences between them of over 0.2 eV (0.61 on average) were 25% off, and 100% had the right sign. So rev-vdW-DF2 missed our pass mark (0.2 eV and 25%, with differences under 50% off and 85% right in sign). Trends between faces are barely tested. No measured case had a halogen, a precursor or a large ligand, or was on Mo or a compound.", "A random 75 early fragments were searched again, about three times as hard and from another seed. In rev-vdW-DF2 that found a state over 0.1 eV lower (3% of a mean formation energy) in 6 of them, by at most 0.8 eV. The larger ones among them had had about 50 to 65 starts on PET-MAD, where later ones have 112."], "first_starts_that_became_something_else_on_PET-MAD": {"cyclo[CCHCHCHCH]*": 3, "CHCCH* + C2H2*": 1, "cyclo[C(CH)CHCHCH]*": 1, "cyclo[CCH(CHCH)CH]*": 1}, "formation_energy_eV": {"reaction": "5 CH4(g) → CHCHCHCCH* + 8 H2(g)", "rev-vdW-DF2": 5.93, "r²SCAN+rVV10": 6.27, "optB88-vdW": 5.58, "RPBE": 7.14, "range": "1.56 eV, 25% of their mean size (0.69 eV without RPBE)", "signs": "agree"}, "in_rev-vdW-DF2": {"bonded": "C to 1 Hf (×3)", "bonds_to_the_slab_Å": {"C1–Hf(s)": [2.33], "C4–Hf(s)": [2.6], "C8–Hf(s)": [2.26]}, "own_bonds_Å": {"C1–H2": 1.09, "C1–C3": 1.29, "C3–C4": 1.36, "C4–H5": 1.1, "C4–C6": 1.5, "C6–H7": 1.1, "C6–C8": 1.35, "C8–H9": 1.11}, "bader_charge_e": -1.3, "bader_charges_e": {"C1": -0.26, "H2": 0.06, "C3": -0.4, "C4": -0.15, "H5": 0.02, "C6": -0.06, "H7": -0.01, "C8": -0.47, "H9": -0.03}, "work_function_eV": {"clean": 2.87, "with_it": 3.34}, "d_band_centre_of_the_bonded_atoms_when_clean_eV": 1.44, "largest_move_of_a_slab_atom_Å": 0.25, "wavenumbers_cm-1": "95 110 119 203 217 276 328 382 450 507 547 684 693 778 865 897 959 1072 1125 1288 1306 1506 1850 2902 2932 2943 3058", "poses_and_their_eV_above_it_on_the_structures_mesh": [["C to 1 Hf (×3)", 0.0], ["C to 1 Hf (×4); C to 2 Hf", 0.05], ["C to 1 Hf (×3); C to 2 Hf (×2)", 0.22], ["C to 1 Hf (×3); C to 2 Hf (×2)", 0.26], ["C to 1 Hf (×3); C to 2 Hf", 0.4]], "structure_Å": "C1 0.00 0.00 2.33; H2 -0.64 -0.30 3.16; C3 1.16 0.53 2.49; C4 2.37 1.15 2.54; H5 3.21 0.51 2.85; C6 2.45 2.58 3.00; H7 2.89 2.67 4.01; C8 2.04 3.68 2.33; H9 2.14 4.60 2.94; Hf(s) -0.36 -0.18 0.03; Hf(s) 2.67 0.83 -0.02; Hf(s) 1.66 3.87 0.11"}, "run_times": ["a search for a fragment's poses with the learned potential PET-MAD (89 atoms): 497 s on 16 vCPUs (AMD EPYC).", "relaxations with a learned potential, and not DFT (89 atoms): 21 s on one shared H100.", "rev-vdW-DF2 relaxation of a slab, 6 runs (80 to 89 atoms): 41 to 328 s each on 16 vCPUs (AMD EPYC, Intel Xeon).", "rev-vdW-DF2 single point on a slab, with a search for lower electronic states, 4 runs (80 to 89 atoms): 50 to 641 s each on 16 vCPUs (AMD EPYC, Intel Xeon).", "r²SCAN+rVV10 single point on a slab, with a search for lower electronic states, 2 runs (80 to 89 atoms): 185 to 233 s each on 16 vCPUs (AMD EPYC, Intel Xeon).", "optB88-vdW single point on a slab, with a search for lower electronic states, 2 runs (80 to 89 atoms): 68 to 118 s each on 16 vCPUs (AMD EPYC, Intel Xeon).", "RPBE single point on a slab, with a search for lower electronic states, 2 runs (80 to 89 atoms): 60 to 112 s each on 16 vCPUs (AMD EPYC, Intel Xeon).", "rev-vdW-DF2 force constants of an adsorbate by finite differences in the DFT code, 2 runs (89 atoms): 819 to 1,724 s each on 16 vCPUs (Intel Xeon)."]}